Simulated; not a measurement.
{"formula": "HfNbMo", "space_group": "Amm2", "property": "relaxed structure and formation energy", "method": {"name": "r²SCAN", "program": "dft", "known_error": "On alloys and other crystals with few anions or none in our tests, it missed measured formation enthalpies by 0.05 eV per atom and volumes by 1.5% on average. Its competing phases and elements may have used any of our builds. Put on one zero, their energies agreed within 0.13 meV per atom in nine of ten, but about one magnetic run in fifty ended in another state."}, "notes": ["A learned potential took the relaxation's first steps, and DFT finished it. No distortion of lower symmetry was looked for, except any that an order of spins or orbitals brings, so the crystal may be unstable against one.", "The values with spin–orbit coupling rest on a further run, with no atom moved. All the others leave it out.", "The hull is built from a list of measured and predicted phases of these elements, in the same method. Most of those were relaxed by a learned potential and then loosely by DFT, which in a few left the potential's cell as it was.", "In our tests the cohesive energies of 22 transition metals missed by 0.4 eV per atom on average, and a compound carries its elements' errors in proportion.", "The states at the Fermi level are averaged over about 0.1 eV.", "A label such as Hf1 counts that element's sites, in the structure's order.", "The formation energy is relative to hcp Hf, bcc Nb and bcc Mo."], "values": {"formation_energy_eV_per_atom": -0.072, "energy_above_hull_meV_per_atom": 25, "cohesive_energy_eV_per_atom": 6.21, "band_gap_eV": 0.0, "states_at_fermi_level_per_eV_per_atom": 0.9, "unenhanced_sommerfeld_coefficient_mJ_per_K2_per_mol_of_atoms": 2.12, "density_g_per_cm3": 10.82, "volume_Å3_per_atom": 18.79, "magnetic_order": "none", "formation_energy_with_spin_orbit_eV_per_atom": -0.073, "band_gap_with_spin_orbit_eV": 0.0, "states_at_fermi_level_with_spin_orbit_per_eV_per_atom": 0.89, "dimensions_of_bonding": 3, "is_polar": true, "nearest_neighbours_Å": {"Mo–Mo": 2.63, "Nb–Mo": 2.65, "Hf–Mo": 3.09, "Hf–Nb": 3.14}, "neighbours": {"Hf1": "5 Mo (1 at 3.09, 2 at 3.10 and 2 at 3.23 Å), 7 Nb (1 at 3.17, 2 at 3.19 and 4 at 3.20 Å) and 4 Hf (1 at 3.31, 2 at 3.34 and 1 at 3.40 Å)", "Hf2": "5 Nb (1 at 3.14, 2 at 3.19 and 2 at 3.21 Å), 7 Mo at 3.14 to 3.19 Å and 4 Hf (1 at 3.20, 1 at 3.31 and 2 at 3.34 Å)", "Nb1": "4 Mo (3 at 2.69 and 1 at 2.73 Å), 2 Nb at 2.78 Å and 6 Hf at 3.14 to 3.21 Å [icosahedron]", "Nb2": "2 Mo at 2.65 and 2.76 Å, 4 Nb (1 at 2.67, 2 at 2.78 and 1 at 2.82 Å) and 6 Hf (4 at 3.19 and 2 at 3.20 Å) [icosahedron]", "Mo1": "6 Nb (2 at 2.65, 2 at 2.73 and 2 at 2.76 Å) and 6 Hf (2 at 3.19 and 4 at 3.23 Å) [icosahedron]", "Mo2 and Mo3": "4 Mo at 2.63 to 2.83 Å, 2 Nb at 2.69 Å and 6 Hf at 3.09 to 3.18 Å [icosahedron]"}, "lowest_mixture_of_other_formulas": [{"formula": "Nb2Mo", "space_group": "I4/mmm", "share_of_atoms": 0.4, "formation_energy_eV_per_atom": -0.1, "structure_is_from": "Alexandria"}, {"formula": "Hf2NbMo3", "space_group": "R-3m", "share_of_atoms": 0.4, "formation_energy_eV_per_atom": -0.143, "structure_is_by_analogy": true}, {"formula": "Hf", "share_of_atoms": 0.2}], "energy_above_that_mixture_meV_per_atom": 25}, "structure": {"cell": {"a": 8.796, "b": 5.489, "c": 9.341}, "sites": [["Hf", "4c", 0.1933, 0, 0], ["Hf", "4c", 0.318, 0, 0.3343], ["Nb", "4c", 0.2552, 0, 0.6655], ["Nb", "4d", 0, 0.243, 0.2531], ["Mo", "2a", 0, 0, 0.4985], ["Mo", "2b", 0.5, 0, 0.8381], ["Mo", "4e", 0.5, 0.2422, 0.0811]], "relaxed_in": "r²SCAN", "before_relaxation": {"source": "a calculated one from the Alexandria database", "space_group": "Amm2", "cell": {"a": 8.838, "b": 5.493, "c": 9.378}, "sites": [["Hf", "4c", 0.1929, 0, 0], ["Hf", "4c", 0.318, 0, 0.3344], ["Nb", "4c", 0.255, 0, 0.6653], ["Nb", "4d", 0, 0.2433, 0.2531], ["Mo", "2a", 0, 0, 0.4982], ["Mo", "2b", 0.5, 0, 0.8385], ["Mo", "4e", 0.5, 0.2418, 0.0811]]}}, "notes_on_the_results": {"notes": ["Another structure of this formula, one from Alexandria in space group Imma, lies 21 meV per atom below the crystal. That structure has a formation energy of −0.092 eV per atom and 18.8 Å³ per atom, and is listed with 6 atoms in its primitive cell. On its own mesh of k-points, that structure's gap is zero in r²SCAN.", "No lower state came from starting with parallel or opposed spins."]}, "run_times": {"relaxation_and_ground_state": ["The learned potential PET-MAD, first guess at the structure, which DFT may not use (12 atoms): 16 s on 4 vCPUs (AMD EPYC).", "r²SCAN single point, 13 runs (12 atoms): from 22 s (48 k-points, spin-polarised) to 89 s (384 k-points) on 4 vCPUs, summing to 11 min.", "r²SCAN single point (12 atoms, 144 k-points, spin-polarised, light settings): 38 s on 16 vCPUs (Intel Xeon).", "r²SCAN relaxation (12 atoms, 180 k-points, 5 steps): 23 s on 16 vCPUs (Intel Xeon).", "r²SCAN single point with band energies (12 atoms, 180 k-points, bands at 188 k-points): 46 s on 16 vCPUs (Intel Xeon).", "r²SCAN single point with density of states (12 atoms, 108 k-points, 864-point k-mesh for the density of states): 20 s on 16 vCPUs (Intel Xeon).", "r²SCAN+SOC single point with density of states (12 atoms, 108 k-points, 864-point k-mesh for the density of states): 86 s on 16 vCPUs (Intel Xeon).", "Together these used 1.7 vCPU-hours."]}}